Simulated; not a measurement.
{"formula": "CsCuMgF6", "space_group": "Imma", "property": "effective masses", "method": {"name": "r²SCAN without spin–orbit coupling or phonons, as the bare bands' conductivity masses, averaged over each edge's carriers at 300 K", "program": "The DFT code and BoltzTraP2 26.3.1"}, "notes": ["A carrier's mass is the harmonic mean over directions.", "The distance to the next band is the least at one k-point, among the states within 0.1 eV of the edge.", "The moments are held in their order, which a real crystal may have lost at 300 K. Another order, even of nearly the same energy, can halve or double a heavy mass.", "Values are capped at 50 mₑ. A heavier mass is only rough, and the interpolation's noise can make it far too light.", "Coordinates of k are in the reciprocal axes of the conventional cell.", "The remaining notes are on the crystal's structure and ground state.", "r²SCAN can choose the wrong magnetic order, or give one to a crystal that really has none."], "caution": "Some of these results are doubtful; see the notes after them.", "values": {"electron_mass_mₑ": 5.8, "electron_masses_by_direction_mₑ": {"along b": 2.0, "along a": "over 50", "along c": "over 50"}, "electron_density_of_states_mass_mₑ": 12, "effective_density_of_conduction_states_at_300_K_per_cm3": 1e+21, "conduction_bottom_at": "zone-boundary point k = (0, 0.5, 0.5)", "distance_to_the_next_conduction_band_of_its_spin_eV": 0.38, "hole_mass_mₑ": 13, "hole_masses_by_direction_mₑ": {"along a": 5.0, "along c": "over 50", "along b": "over 50"}, "hole_density_of_states_mass_mₑ": 18, "effective_density_of_valence_states_at_300_K_per_cm3": 1.9e+21, "valence_top_at": "zone-boundary point k = (0.5, 0.5, 0)", "distance_to_the_next_valence_band_of_its_spin_eV": 0.1}, "structure": {"cell": {"a": 7.201, "b": 7.209, "c": 10.2}, "sites": [["Cs", "4e", 0, 0.25, 0.6205], ["Cu", "4a", 0, 0, 0], ["Mg", "4c", 0.25, 0.25, 0.25], ["F", "4e", 0, 0.25, 0.3211], ["F", "4e", 0, 0.25, 0.941], ["F", "16j", 0.1864, 0.0481, 0.1233]], "relaxed_in": "r²SCAN", "starting_structure": "a calculated one from the Alexandria database"}, "ground_state": {"method": "r²SCAN", "program": "dft", "energy_above_hull_meV_per_atom": 0, "magnetic_order": "antiferromagnetic"}, "notes_on_the_results": {"notes": ["Electrons, whose edge lies at the zone-boundary point k = (0, 0.5, 0.5): 1.99 mₑ along b, 150 along a and 160 along c, with a harmonic mean of 5.83. Their density-of-states mass, with all bands and valleys, is 11.9 mₑ. At the edge's own wavevector, the next band of its spin lies 0.48 eV higher. Among the states within 0.1 eV of the edge, that vertical distance falls to about 0.38 eV.", "Holes, whose edge lies at the zone-boundary point k = (0.5, 0.5, 0): 4.95 mₑ along a, 73 along c and 86 along b, with a harmonic mean of 13.2. Their density-of-states mass, with all bands and valleys, is 17.8 mₑ. At the edge's own wavevector, the next band of its spin lies 0.28 eV lower. Among the states within 0.1 eV of the edge, that vertical distance falls to about 0.10 eV.", "The gap of these bands, 1.70 eV, is well under HSE06's, 3.60, but HSE06 can overstate the gaps of such compounds, so either may be the nearer.", "The remaining notes are on the crystal's structure and ground state.", "Without a U, the gap in r²SCAN of a compound with moments on an open d shell can be several times too narrow."], "on_the_method": {"known_error": "We have no test on magnets or on bands as narrow as its electrons' and holes', whose masses depend strongly on the functional, and whose real carriers often hop as small polarons."}}, "run_times": {"this_property": ["r²SCAN single point with band energies, 5 runs (18 atoms, 5×5×5 k-mesh, spin-polarised): from 24 s (bands at 57 k-points) to 49 s (bands at 264 k-points) on 16 vCPUs, summing to 3.1 min.", "BoltzTraP2, band interpolation and Boltzmann transport (18 atoms, 16 bands, 583 irreducible k-points): 11 s on 4 vCPUs (Intel Xeon).", "Together these used 51 vCPU-minutes."]}}